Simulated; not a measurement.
{"formula": "Na3Tl3PuI8", "space_group": "R-3m", "property": "relaxed structure and formation energy", "method": {"name": "r²SCAN+U (U = 1 eV on Pu)", "program": "dft", "known_error": "On 18 oxides and halides of Np and Pu in our tests, each left out of the fit of its elements' energies, it missed measured formation enthalpies by 0.04 eV per atom on average, but, partly against estimated enthalpies, it put some halides 0.05 to 0.27 too low."}, "notes": ["A learned potential took the relaxation's first steps, and DFT finished it. No distortion of lower symmetry was looked for, except any that an order of spins or orbitals brings, so the crystal may be unstable against one.", "The values with spin–orbit coupling rest on a further run, with no atom moved and the spins started along c. All the others leave it out.", "The hull is built from a list of measured and predicted phases of these elements, in the same method. Most of those were relaxed by a learned potential and then loosely by DFT, which in a few left the potential's cell as it was.", "The energies of the metals with a U, and of O₂, F₂ and Cl₂, each have a shift that is fitted to measured formation enthalpies.", "The density takes Pu's mass number as 244.", "A label such as I1 counts that element's sites, in the structure's order.", "The formation energy is relative to bcc Na, hcp Tl, Pu's fitted energy and solid I₂.", "Our list of phases has no other structure of this formula, so none was compared.", "The moments on plutonium are the spins alone, without the orbital moment, which opposes the spin and is usually as large or larger. The real moments on plutonium, and their order, may be quite different, or they may vanish. With five 5f electrons plutonium's real moment is about 1 μB at most, and with six it is zero, so a larger spin here doesn't mean a larger real moment.", "Plutonium has no stable isotope, so this crystal is radioactive.", "Its two gaps alone don't show whether spin–orbit coupling has inverted the bands.", "The formation energy isn't corrected for spin–orbit coupling.", "In our tests on NpO₂ and PuO₂, the gap in r²SCAN+U was 0.9 to 1.4 eV too narrow (against the measured gaps in McCleskey et al., J. Appl. Phys. 113, 013515, 2013).", "With spin–orbit coupling a gap in r²SCAN+U is usually too narrow, unless the bands are inverted, so it needn't be nearer the real one than the gap without.", "r²SCAN+U can choose the wrong magnetic order, or give one to a crystal that really has none."], "caution": "Some of these results are doubtful; see the notes after them.", "structure": {"cell": {"a": 9.388, "c": 24.274}, "sites": [["Na", "9d", 0.5, 0, 0.5], ["Tl", "9e", 0.5, 0, 0], ["Pu", "3b", 0, 0, 0.5], ["I", "6c", 0, 0, 0.2407], ["I", "18h", 0.167, 0.833, 0.5746]], "relaxed_in": "r²SCAN+U (U = 1 eV on Pu)", "before_relaxation": {"source": "a calculated one from the Alexandria database", "space_group": "R-3m", "cell": {"a": 9.439, "c": 24.456}, "sites": [["Na", "9d", 0.5, 0, 0.5], ["Tl", "9e", 0.5, 0, 0], ["Pu", "3b", 0, 0, 0.5], ["I", "6c", 0, 0, 0.2404], ["I", "18h", 0.1646, 0.8354, 0.5736]]}}, "values": {"formation_energy_eV_per_atom": -1.182, "energy_above_hull_meV_per_atom": 18, "band_gap_eV": 0.51, "gap_is_direct": false, "least_direct_gap_eV": 0.55, "density_g_per_cm3": 5.22, "volume_Å3_per_atom": 41.17, "magnetic_order": "ferromagnetic", "kind_of_order_is_decided_in_this_method": false, "net_moment_μB_per_formula_unit": 6.0, "band_gap_with_spin_orbit_eV": 0.12, "dimensions_of_bonding": 3, "is_polar": false, "nearest_neighbours_Å": {"Na–I": 3.25, "Pu–I": 3.26, "Tl–I": 3.52}, "neighbours": {"Na": "6 I (2 at 3.25 and 4 at 3.26 Å) [NaI₆ octahedron]", "Tl": "6 I at 3.52 Å [TlI₆ octahedron, angles 84 to 96°]", "Pu": "6 I at 3.26 Å [PuI₆ octahedron]", "I1": "3 Na at 3.25 Å and 3 Tl at 3.52 Å", "I2": "2 Na at 3.26 Å, 1 Pu at 3.26 Å and 2 Tl at 3.52 Å"}, "lowest_mixture_of_other_formulas": [{"formula": "NaI", "space_group": "Fm-3m", "share_of_atoms": 0.4, "formation_energy_eV_per_atom": -1.484, "structure_is_from": "the Materials Project"}, {"formula": "TlPu2I6", "space_group": "P-31m", "share_of_atoms": 0.3, "formation_energy_eV_per_atom": -1.351, "structure_is_from": "Alexandria"}, {"formula": "TlI", "space_group": "Cmcm", "share_of_atoms": 0.267, "formation_energy_eV_per_atom": -0.754, "structure_is_from": "the Materials Project"}, {"formula": "Tl", "share_of_atoms": 0.033}], "energy_above_that_mixture_meV_per_atom": 18}, "notes_on_the_results": {"notes": ["Another state ties with parallel spins, which are shown by convention.", "Through its 6 I, Na shares edges with 4 Na, 4 Tl and 2 Pu, and corners with 6 Tl. Through its 6 I, Tl shares edges with 4 Na, 4 Tl and 2 Pu, and corners with 6 Na. Through its 6 I, Pu shares edges with 6 Na and 6 Tl.", "The magnetic order is undecided, since the lowest states are too close to rank with confidence. The spins lie 9.4 Å or more apart and hardly couple, so they would be paramagnetic at all but the lowest temperatures.", "Occupations of the f shells' natural orbitals, out of 1 for each spin, with U = 1 eV on Pu: Pu, majority 1.00 × 3, 0.99 × 3, 0.02 and minority 0.01 × 4, 0.00 × 3. These 5f orbitals are found without spin–orbit coupling, which would mix them, so the real states are combinations of them.", "The electrons with a U may settle in several states, and this is the lowest that a search found in this cell.", "The band gap runs from the top of the valence bands at the zone-boundary point k = (0.5, 0, 0.5) in the majority spin to the bottom of the conduction bands at Γ in the other. The least direct gap within one spin lies at Γ. Here k is in the reciprocal axes of the conventional cell."]}, "run_times": {"relaxation_and_ground_state": ["The learned potential PET-OMat, first guess at the structure, which DFT may not use (15 atoms): 8 s on 4 vCPUs (Intel Xeon).", "r²SCAN+U single point, 7 runs (15 atoms, spin-polarised): from 48 s (16 k-points) to 1.8 min (32 k-points, light settings) on 4 vCPUs (Intel Xeon), summing to 8.2 min.", "r²SCAN+U single point, 4 runs (spin-polarised): from 35 s to 68 s (both of those: 30 atoms, 16 k-points, light settings) on 16 vCPUs (Intel Xeon), summing to 3.4 min.", "r²SCAN+U search for the lowest filling of the orbitals, 2 runs (15 atoms, 9 k-points, spin-polarised, light settings): 35 to 38 s each on 4 vCPUs (Intel Xeon).", "r²SCAN+U relaxation, 3 runs (spin-polarised): from 1.9 min (15 atoms, 4×4×4 k-mesh, 2 steps) to 4.1 min (30 atoms, 32 k-points, 2 steps) on 16 vCPUs (Intel Xeon), summing to 8.4 min.", "r²SCAN+U single point with band energies, 3 runs (15 atoms, spin-polarised): from 28 s (25 k-points, bands at 11 k-points) to 54 s (4×4×4 k-mesh, bands at 32 k-points) on 16 vCPUs (Intel Xeon), summing to 2.0 min.", "r²SCAN+U+SOC single point with band energies, 2 runs (15 atoms, 25 k-points): 3.1 min (bands at 11 k-points) and 17 min (with a search for the band edges over many further k-points) on 16 vCPUs (Intel Xeon).", "Together these used 9.7 vCPU-hours."]}}